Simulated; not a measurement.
{"formula": "AgVOF4", "space_group": "P2_1/c", "property": "dielectric response", "method": {"name": "r²SCAN perturbation theory, at 0 K", "program": "dft", "known_error": "In our tests against measurements, in r²SCAN, electronic permittivities under 5, in transition metals' compounds, were typically 10% off (4 crystals), and static ones under 20 were 4% off (85, mostly measured at room temperature)."}, "notes": ["The indices and the reflectance, at normal incidence, hold well below the gap and above the vibrations, and the polarisability is by Clausius and Mossotti's relation. A single permittivity is a mean over directions, and the single index and the reflectance follow from the mean electronic permittivity. The principal indices are listed lowest first, and the birefringence is their spread.", "Tensors have x along a and y in the plane of a and b, and a Born tensor is that of the atom at its site's listed position, with a row for each direction of the field. An element's sites are numbered in the structure's order.", "The listed frequencies are harmonic, at Γ and transverse, with each degenerate set given once. Stability away from Γ wasn't calculated.", "The remaining notes are on the crystal's structure and ground state.", "r²SCAN puts Cu's and Ag's filled d levels too high, so such a compound's gap is typically 1 to 2 eV too narrow, and can close."], "caution": "The crystal's structure or ground state is in some doubt; see the notes after the results.", "values": {"static_permittivity": 8.2, "electronic_permittivity": 3.58, "ionic_permittivity": 4.62, "refractive_index": 1.89, "principal_refractive_indices": [1.839, 1.897, 1.936], "birefringence": 0.097, "reflectance_below_the_gap": 0.095, "electronic_polarisability_Å3_per_formula_unit": 10.1, "static_permittivity_tensor": [[7.63, 0, -0.8], [0, 8.24, 0], [-0.8, 0, 8.74]], "electronic_permittivity_tensor": [[3.57, 0, 0.08], [0, 3.75, 0], [0.08, 0, 3.42]], "born_charges_e": [{"site": "Ag", "mean": 1.31, "tensor": [[1.36, 0.11, 0.04], [0.06, 1.34, 0.17], [-0.03, 0.08, 1.24]]}, {"site": "V", "mean": 4.33, "tensor": [[4.24, -0.2, -0.17], [-0.27, 4.41, -0.45], [0, -0.31, 4.34]]}, {"site": "O", "mean": -1.05, "tensor": [[-0.87, 0.52, -0.5], [0.55, -1.22, 0.62], [-0.46, 0.57, -1.04]]}, {"site": "F1", "mean": -1.08, "tensor": [[-1.25, 0.68, 0.29], [0.81, -1.2, -0.16], [0.31, -0.17, -0.78]]}, {"site": "F2", "mean": -1.18, "tensor": [[-0.88, 0.39, 0.32], [0.3, -1.65, -0.89], [0.19, -0.63, -1.03]]}, {"site": "F3", "mean": -1.09, "tensor": [[-1.95, 0.53, 0.2], [0.48, -0.76, 0.09], [0.09, 0.04, -0.57]]}, {"site": "F4", "mean": -1.25, "tensor": [[-0.65, -0.33, -0.18], [-0.22, -0.92, -0.75], [-0.1, -0.88, -2.17]]}], "infrared_active_frequencies_cm-1": [29, 42, 62, 75, 80, 87, 98, 101, 110, 116, 122, 141, 154, 157, 187, 205, 218, 269, 274, 280, 285, 286, 298, 330, 331, 334, 337, 340, 346, 494, 499, 596, 599, 623, 624, 632, 641, 978, 995], "permittivity_that_each_adds": [0.04, 0.43, 0.21, 1.3, 0.2, 0.04, 0.12, 0.34, 0.12, 0.0, 0.1, 0.01, 0.04, 0.1, 0.08, 0.08, 0.05, 0.08, 0.03, 0.01, 0.09, 0.0, 0.04, 0.01, 0.02, 0.02, 0.03, 0.0, 0.01, 0.0, 0.02, 0.24, 0.22, 0.09, 0.06, 0.03, 0.26, 0.05, 0.03], "other_optical_frequencies_cm-1": [33, 35, 39, 55, 56, 63, 67, 84, 88, 97, 99, 102, 112, 124, 152, 162, 173, 187, 187, 201, 254, 268, 276, 287, 291, 305, 336, 340, 340, 345, 346, 347, 490, 493, 596, 613, 620, 638, 639, 687, 995, 997], "highest_polar_longitudinal_frequency_cm-1": 1010}, "measured": ["Measured: highest zone-centre phonon 1008 cm⁻¹ (powder, 295 K, Raman)."], "structure": {"cell": {"a": 5.439, "b": 4.912, "c": 13.811, "beta": 98.48}, "sites": [["Ag", "4e", 0.1739, -0.0317, 0.4159], ["V", "4e", 0.3412, -0.0018, 0.1419], ["O", "4e", 0.1693, 0.7036, 0.5712], ["F", "4e", 0.1163, 0.2126, 0.1878], ["F", "4e", 0.3894, 0.2217, 0.5599], ["F", "4e", 0.3507, 0.1094, 0.8717], ["F", "4e", 0.3809, 0.6748, 0.7592]], "relaxed_in": "r²SCAN", "starting_structure": "a calculated one from the Materials Project"}, "ground_state": {"method": "r²SCAN", "program": "dft", "energy_above_hull_meV_per_atom": 0, "magnetic_order": "none"}, "notes_on_the_results": {"notes": ["Of the 4.62 that the ions add to the mean permittivity, 1.30 comes from the vibration at 75 cm⁻¹ (kinetic energy 53% Ag, 33% F and 11% V) and 0.43 from that at 42 cm⁻¹ (63% Ag, 16% F and 14% V). The polar vibrations' mean frequency, weighted by what each adds and taken over inverse squares, is 84 cm⁻¹. That leaves out those under 42 cm⁻¹, which together add only 0.04.", "The lowest optical vibration's kinetic energy is 48% Ag, 27% F, 14% V and 11% O, and the highest one's 72% O and 27% V.", "The structure's symmetry forbids piezoelectricity.", "The remaining notes are on the crystal's structure and ground state.", "The crystal's relaxation moved far from the starting structure."]}, "run_times": {"this_property": ["r²SCAN DFPT Γ-point phonons, permittivity and Born charges with their ground state (28 atoms, 50 k-points, further k-points of its own for the field's response): 1.8 min on 16 vCPUs (AMD EPYC)."]}}